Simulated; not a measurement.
{"formula": "TaRuRhGa", "space_group": "I-4m2", "property": "orbital make-up of the electronic states", "method": {"name": "r²SCAN, with Löwdin's projections of the states", "program": "our DFT code", "known_error": "In our tests on 61 crystals, our DFT code and VASP agreed within 0.05 eV on a centre and 1 point on a share nine times in ten, but another choice of orbitals often changes a share by 10 to 60% of itself, and typically moves a centre by 0.1 eV, or by 0.3 for an early metal's d and 0.7 for a metal's p."}, "notes": ["Our DFT code projects the states on free atoms' orbitals, made orthogonal by Löwdin's method, and our own script averages over energy, so counts and shares are approximate.", "A shell's centre is the mean energy of the middle 80% of its filled states, over all its element's atoms, and its marks are the means around their 10% and 90% points. Its count includes its share of the bonds, so a formally empty shell has one too.", "Energies are from the Fermi level, and states are counted down to −12 eV, or −17 for Ta 5d, Ga 4s and Ga 4p. A shell may have gaps between its marks, so its centre is a mean and needn't be a level. Weight in a distant band can pull a mark far out, and the centre too.", "Densities of states are of both spins, and are converged to about 5%, except beside narrow peaks and in dips. Those at the Fermi level are averaged over about 0.1 eV, so beside a steep edge they take in its tail.", "The rest of the states lies in shells that aren't named, such as most elements' outer s, or in no orbital, as between the atoms. Most metals' empty p shells aren't projected on, so their neighbours' counts and shares take in part of that weight.", "These states are calculated without spin–orbit coupling, which would split Ta 5d."], "values": {"filled_shells": {"Ta 5d": {"electrons_per_atom": 3.7, "centre_eV": -3.58, "lower_mark_eV": -6.2, "upper_mark_eV": -1.3}, "Ru 4d": {"electrons_per_atom": 7.4, "centre_eV": -2.82, "lower_mark_eV": -5.2, "upper_mark_eV": -1.2}, "Rh 4d": {"electrons_per_atom": 8.3, "centre_eV": -3.48, "lower_mark_eV": -5.3, "upper_mark_eV": -1.4}, "Ga 4s": {"electrons_per_atom": 1.1, "centre_eV": -7.79, "lower_mark_eV": -9.3, "upper_mark_eV": -2.3}, "Ga 4p": {"electrons_per_atom": 2.3, "centre_eV": -4.13, "lower_mark_eV": -6.3, "upper_mark_eV": -1.3}}, "states_at_the_fermi_level_per_eV_per_atom": 0.26, "mean_states_per_eV_per_atom_in_ranges_from_the_fermi_level": {"−1.5 to 0 eV": 0.48, "−0.3 to 0 eV": 0.27, "0 to 0.3 eV": 0.27, "0 to 1.5 eV": 0.58}, "shares_at_the_fermi_level_percent": {"Ru 4d": 28, "Ta 5d": 26, "Rh 4d": 25, "Ga 4p": 13, "Ga 4s": 1, "the rest": 7}, "states_at_the_fermi_level_per_eV_per_atom_of_its_element": {"Ta 5d": 0.27, "Ru 4d": 0.29, "Rh 4d": 0.26, "Ga 4s": 0.014, "Ga 4p": 0.13}}, "structure": {"cell": {"a": 4.151, "c": 6.814}, "sites": [["Ta", "2a", 0, 0, 0], ["Ru", "2c", 0, 0.5, 0.25], ["Rh", "2d", 0, 0.5, 0.75], ["Ga", "2b", 0, 0, 0.5]], "relaxed_in": "r²SCAN", "starting_structure": "a calculated one from the Alexandria database"}, "ground_state": {"method": "r²SCAN", "program": "our DFT code", "energy_above_hull_meV_per_atom": 55, "magnetic_order": "none"}, "notes_on_the_results": {"notes": ["Within 1.5 eV of the Fermi level the density of states, per eV and atom and averaged over about 0.1 eV, is highest (1.36) at the lower end of that range. Within 1.5 eV of the Fermi level it is lowest (0.26) at the Fermi level."]}, "run_times": {"this_property": ["Our DFT code, r²SCAN single point with density of states (4 atoms, 10×10×10 k-mesh, 19×19×19 k-mesh for the density of states): 47 s on 4 vCPUs (AMD EPYC)."]}}